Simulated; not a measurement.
{"formula": "Ba8Rh2N", "space_group": "C2/m", "property": "magnetic ground state among collinear orders", "method": {"name": "r²SCAN+rVV10", "program": "dft", "known_error": "On metals with no moment on V to Ni or in an f shell in our tests, it told rightly whether a magnet has a net moment or is an antiferromagnet in 4 of 7, gave moments to 7 of 18 that have no magnetic order, and made weak magnets' moments several times too large. Its competing phases and elements may have used any of our builds. Put on one zero, their energies agreed within 0.13 meV per atom in nine of ten, but about one magnetic run in fifty ended in another state."}, "notes": ["The moments are spins alone, and a site's is that within a sphere whose radius is about 0.4 of its atom's shortest bond."], "caution": "Some of these results are doubtful; see the notes after them.", "values": {"magnetic_order": "ferromagnetic", "kind_of_order_is_decided_in_this_method": false, "net_moment_μB_per_formula_unit": 0.59, "magnetisation_T": 0.015, "site_moments_μB": {"Rh": -0.05}, "spin_polarisation_at_fermi_level_percent": -1, "list_of_orders": [{"order": "parallel spins", "energy_meV_per_magnetic_atom": 0}, {"order": "no moments", "energy_meV_per_magnetic_atom": 20}]}, "structure": {"cell": {"a": 12.566, "b": 9.913, "c": 7.465, "beta": 101.93}, "sites": [["Ba", "4i", 0.1568, 0, 0.2875], ["Ba", "4i", 0.4291, 0, 0.7312], ["Ba", "8j", 0.1235, 0.1832, 0.8371], ["Rh", "4i", 0.3248, 0, 0.0443], ["N", "2a", 0, 0, 0]], "relaxed_in": "r²SCAN+rVV10", "starting_structure": "a calculated one from the Alexandria database"}, "ground_state": {"method": "r²SCAN+rVV10", "program": "dft", "energy_above_hull_meV_per_atom": 57}, "notes_on_the_results": {"notes": ["By their coarse meshes of k-points, the list's energies can be several meV off.", "The polarisation is averaged over about 0.1 eV, and is negative since it favours the minority spin.", "The magnetic order is undecided, since no order with opposed spins was tried. The values are for parallel spins. DFT often gives a metal weak moments that the real one lacks, so this one's may not be real.", "This is the lowest state found from two collinear starts. The list's distances and energies, per Rh, are from rougher runs with fewer k-points, on the structure relaxed from parallel spins. With the two compared states relaxed and with the full k-points, the best other state lies 13.7 meV per Rh higher. Most of the moment lies outside the spheres of the atoms that count as magnetic, so these energies aren't couplings between those atoms' spins."]}}